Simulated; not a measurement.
{"formula": "CsLiTlI3", "space_group": "Cmcm", "property": "electric field gradients and quadrupole couplings", "method": {"name": "r²SCAN+rVV10", "program": "dft", "known_error": "In our tests on 74 crystals, 83 quadrupole couplings of various elements lay typically 10% from the measured ones, and within 25% four times in five, though small ones can be far off."}, "notes": ["The gradients are for atoms at rest. Vzz is the tensor's principal value of largest size. A coupling is the size of eQVzz/h, for the isotope's tabulated quadrupole moment Q (Stone, IAEA, INDC(NDS)-0833, 2021). A site's number counts its element's sites in the structure's order.", "Spin–orbit coupling is left out, which can move the gradients at and beside Tl and I. In our tests it moved some heavy elements' by next to nothing, and Bi's in Bi₂Se₃ by over half.", "We haven't compared a gradient at Tl with measurement, so the known error doesn't cover it.", "The remaining notes are on the crystal's structure and ground state.", "Without spin–orbit coupling, the gap in r²SCAN+rVV10 of a halide of Tl or Pb is typically about 10% too narrow.", "With spin–orbit coupling a gap in r²SCAN+rVV10 is usually too narrow, so it needn't be nearer the real one than the gap without."], "caution": "Some of these results are doubtful; see the notes after them.", "values": {"sites": {"Cs": {"Vzz_1e21_V_per_m2": 0.21, "asymmetry": 0.44, "isotope": "133Cs", "quadrupole_coupling_size_MHz": 0.017, "highest_NQR_line_MHz": 0.004}, "Li": {"Vzz_1e21_V_per_m2": -0.062, "asymmetry": 0.21, "isotope": "7Li", "quadrupole_coupling_size_MHz": 0.06, "highest_NQR_line_MHz": 0.03}, "Tl": {"Vzz_1e21_V_per_m2": -3.61, "asymmetry": 0.28}, "I1": {"Vzz_1e21_V_per_m2": 5.4, "asymmetry": 0.98, "isotope": "127I", "quadrupole_coupling_size_MHz": 89.8, "highest_NQR_line_MHz": 23.8}, "I2": {"Vzz_1e21_V_per_m2": -3.77, "asymmetry": 0.32, "Vzz_axis": "along a", "isotope": "127I", "quadrupole_coupling_size_MHz": 62.7, "highest_NQR_line_MHz": 18.5}}}, "structure": {"cell": {"a": 4.832, "b": 16.163, "c": 13.021}, "sites": [["Cs", "4c", 0, 0.2627, 0.25], ["Li", "4c", 0, 0.5459, 0.25], ["Tl", "4a", 0, 0, 0], ["I", "4c", 0, 0.9476, 0.25], ["I", "8f", 0, 0.358, 0.5752]], "relaxed_in": "r²SCAN+rVV10", "starting_structure": "a calculated one from the Alexandria database"}, "ground_state": {"method": "r²SCAN+rVV10", "program": "dft", "energy_above_hull_meV_per_atom": 27, "magnetic_order": "none"}, "notes_on_the_results": {"notes": ["By Löwdin's projections, I1's p orbital along the axis of Vzz holds 1.83 electrons, and the two across it 1.79 each on average; I2's p orbital along the axis of Vzz holds 1.80 electrons, and the two across it 1.81 each on average. These counts move charge from anions to cations, so they compare only between sites with like neighbours, and to about 0.03 electron. In our tests an imbalance of under 0.2 electron followed the gradient poorly.", "Where the asymmetry is near 1, Vzz's sign and axis say little."]}, "run_times": {"this_property": ["r²SCAN+rVV10 single point with electric field gradients (12 atoms, 96 k-points): 39 s on 4 vCPUs (Intel Xeon).", "r²SCAN+rVV10 single point (12 atoms, 96 k-points): 84 s on 4 vCPUs (Intel Xeon).", "Together these used 8.2 vCPU-minutes."]}}